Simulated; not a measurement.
{"fragment": "O", "formula": "O", "face": "W(110)", "about": "Part of a network of reactions for the thermal atomic layer deposition of W on itself. The slab was cut from the crystal at rev-vdW-DF2's lattice (a = 3.172 Å), and is 6.7 Å thick, with its lowest 50% of atoms held. In rev-vdW-DF2's tests of this slab with Cl, CO and an adatom, a finer k-mesh than the energies' moved an energy of adsorption by up to 0.04 eV (2.1%), a wider cell (where the site was the same) by 0.010 eV (0.5%), and more held layers by 0.02 eV (0.8%), where the percentages are of those energies' mean size.", "method": "Plane-wave PAW DFT. rev-vdW-DF2 made the structures and vibrations, from starts that learned potentials proposed, and r²SCAN+rVV10, optB88-vdW and RPBE are single points on those structures. optB88-vdW is close kin to rev-vdW-DF2, so their agreement shows little, and RPBE has no dispersion, so it binds large fragments too weakly. A star marks what is adsorbed. Each fragment is alone in its cell on a clean face, where a film that grows is crowded and rough. Energies are electronic, with no zero-point energy unless they say so. The slab is W64, with its lowest 32 atoms held, in a cell of 1.14 nm² by 22.5 Å, with a dipole correction. Its k-mesh is 3×3 for structures and 3×3 for energies, which are extrapolated from a Gaussian smearing of 0.2 eV. Each energy had a search for lower electronic states. rev-vdW-DF2's also tested for a magnet, and the other methods have spin only where it found one. Free molecules and solids were relaxed in rev-vdW-DF2 too, in cells and meshes of their own, and each method has one cutoff for them and the slab. Atoms count as bonded within 1.22 times the sum of their covalent radii plus 0.1 Å, and hollows of different stacking aren't told apart. Wavenumbers are with the slab held still, so by the reduced mass the stretch of a bond to one of its atoms is too low, by up to about half where that atom is much the lighter.", "search": "The learned potential PET-MAD relaxed 32 starts, which were made by docking it at random sites. Another learned potential relaxed 48 more starts. DFT relaxed 3 of the proposed structures.", "known_errors": ["Against 9 binding energies of H, O and small molecules on Ru, Rh and Ir, derived from measurements, the mean absolute error was 0.33 eV (29% of the mean size) in rev-vdW-DF2, 0.49 (43%) in r²SCAN+rVV10, 0.33 (29%) in optB88-vdW and 0.29 (25%) in RPBE. In rev-vdW-DF2, all of them were too strong. RPBE's error is mostly that of NH₃ and two alkanes, which it binds too weakly or not at all. In rev-vdW-DF2, 7 differences between them of over 0.2 eV (0.61 on average) were 25% off, and 100% had the right sign. So rev-vdW-DF2 missed our pass mark (0.2 eV and 25%, with differences under 50% off and 85% right in sign). Trends between faces are barely tested. No measured case had a halogen, a precursor or a large ligand, or was on Mo or a compound.", "A random 75 early fragments were searched again, about three times as hard and from another seed. In rev-vdW-DF2 that found a state over 0.1 eV lower (3% of a mean formation energy) in 6 of them, by at most 0.8 eV. The larger ones among them had had about 50 to 65 starts on PET-MAD, where later ones have 112."], "formation_energy_eV": {"reaction": "H2O(g) → O* + H2(g)", "rev-vdW-DF2": -1.87, "r²SCAN+rVV10": -2.01, "optB88-vdW": -1.93, "RPBE": -1.44, "range": "0.57 eV, 31% of their mean size (0.14 eV without RPBE)", "signs": "agree"}, "in_rev-vdW-DF2": {"bonded": "O to 3 W", "bonds_to_the_slab_Å": {"O1–W(s)": [2.05, 2.07, 2.07]}, "bader_charge_e": -1.12, "work_function_eV": {"clean": 5.02, "with_it": 5.04}, "d_band_centre_of_the_bonded_atoms_when_clean_eV": 0.0, "largest_move_of_a_slab_atom_Å": 0.1, "wavenumbers_cm-1": "324 349 505", "poses_and_their_eV_above_it_on_the_structures_mesh": [["O to 3 W", 0.0], ["O to 1 W", 1.18]], "structure_Å": "O1 0.00 0.00 1.22; W(s) 1.46 0.89 0.05; W(s) -0.35 -1.68 0.05; W(s) -1.35 0.96 0.02"}, "run_times": ["a search for a fragment's poses with the learned potential PET-MAD (65 atoms): 26 s on 16 vCPUs (AMD EPYC).", "relaxations with a learned potential, and not DFT (65 atoms): 6 s on one shared H100.", "rev-vdW-DF2 relaxation of a slab, 4 runs (64 to 65 atoms): 78 to 191 s each on 16 vCPUs (AMD EPYC, Intel Xeon).", "rev-vdW-DF2 single point on a slab, with a search for lower electronic states, 3 runs (64 to 65 atoms): 35 to 561 s each on 16 vCPUs (AMD EPYC, Intel Xeon).", "r²SCAN+rVV10 single point on a slab, with a search for lower electronic states, 2 runs (64 to 65 atoms): 108 to 196 s each on 16 vCPUs (AMD EPYC, Intel Xeon).", "optB88-vdW single point on a slab, with a search for lower electronic states, 2 runs (64 to 65 atoms): 50 to 75 s each on 16 vCPUs (AMD EPYC).", "RPBE single point on a slab, with a search for lower electronic states, 2 runs (64 to 65 atoms): 36 to 66 s each on 16 vCPUs (AMD EPYC).", "rev-vdW-DF2 force constants of an adsorbate by finite differences in the DFT code (65 atoms): 356 s on 16 vCPUs (Intel Xeon)."]}